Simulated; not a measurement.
{"formula": "Sm3Os4Ge13", "space_group": "Pm-3n", "property": "relaxed structure and formation energy", "method": {"name": "r²SCAN", "program": "our DFT code", "known_error": "On compounds of trivalent lanthanides with 4f in the core in our tests, it missed measured volumes by 1.5% and five formation enthalpies by 0.1 eV per atom on average. Its competing phases and elements may have used any of our builds. Put on one zero, their energies agreed within 0.13 meV per atom in nine of ten, but about one magnetic run in fifty ended in another state."}, "notes": ["A learned potential took the relaxation's first steps, and DFT finished it. No distortion of lower symmetry was looked for, except any that an order of spins or orbitals brings, so the crystal may be unstable against one.", "The values with spin–orbit coupling rest on a further run, with no atom moved. All the others leave it out. The coupling's change in the states at the Fermi level is from a coarse mesh of k-points, which in our tests left it up to 0.06 per eV per atom off.", "The hull is built from a list of measured and predicted phases of these elements, in the same method. Most of those were relaxed by a learned potential and then loosely by DFT, which in a few left the potential's cell as it was.", "The states at the Fermi level are averaged over about 0.1 eV.", "A label such as Ge1 counts that element's sites, in the structure's order.", "The formation energy is relative to rhombohedral Sm, hcp Os and diamond Ge.", "Our list of phases has no other structure of this formula, so none was compared.", "Sm is calculated as trivalent, with its 4f electrons held in the core, so their moment and levels are left out. Its PAW file is pslibrary's, regenerated with an added f projector that was set by agreement with VASP.", "Holding 4f in the core leaves false steps in formation energy from one lanthanide to the next. The energy above the hull mostly cancels these steps. A frozen 4f shell overstates the lanthanides' contraction.", "Its values with spin–orbit coupling are our DFT code's without it, plus the changes that VASP finds in r²SCAN, since our DFT code can't add it with our PAW files that hold 4f electrons in the core."], "values": {"formation_energy_eV_per_atom": -0.333, "energy_above_hull_meV_per_atom": 43, "band_gap_eV": 0.0, "states_at_fermi_level_per_eV_per_atom": 0.39, "unenhanced_sommerfeld_coefficient_mJ_per_K2_per_mol_of_atoms": 0.91, "density_g_per_cm3": 9.57, "volume_Å3_per_atom": 18.72, "magnetic_order_without_4f_moments": "none", "formation_energy_with_spin_orbit_eV_per_atom": -0.332, "band_gap_with_spin_orbit_eV": 0.0, "states_at_fermi_level_with_spin_orbit_per_eV_per_atom": 0.43, "dimensions_of_bonding": 3, "is_polar": false, "nearest_neighbours_Å": {"Os–Ge": 2.5, "Ge–Ge": 2.62, "Sm–Os": 3.21}, "neighbours": {"Sm": "4 Os at 3.21 Å and 12 Ge (8 at 3.23 and 4 at 3.25 Å)", "Os": "6 Ge at 2.50 Å and 3 Sm at 3.21 Å", "Ge1": "12 Ge at 2.96 Å [icosahedron]", "Ge2": "2 Os at 2.50 Å, 8 Ge (1 at 2.62 and 7 at 2.96 to 3.28 Å) and 3 Sm (2 at 3.23 and 1 at 3.25 Å)"}, "lowest_mixture_of_other_formulas": [{"formula": "Sm2Os3Ge5", "space_group": "Ibam", "share_of_atoms": 0.5, "formation_energy_eV_per_atom": -0.51, "structure_is_by_analogy": true}, {"formula": "SmOsGe3", "space_group": "I4mm", "share_of_atoms": 0.25, "formation_energy_eV_per_atom": -0.486, "structure_is_by_analogy": true}, {"formula": "Ge", "share_of_atoms": 0.25}], "energy_above_that_mixture_meV_per_atom": 43}, "structure": {"cell": {"a": 9.08}, "sites": [["Sm", "6c", 0.25, 0, 0.5], ["Os", "8e", 0.25, 0.25, 0.25], ["Ge", "2a", 0, 0, 0], ["Ge", "24k", 0, 0.1443, 0.2929]], "relaxed_in": "r²SCAN", "before_relaxation": {"source": "a calculated one from the Materials Project", "space_group": "Pm-3n", "cell": {"a": 9.136}, "sites": [["Sm", "6c", 0.25, 0, 0.5], ["Os", "8e", 0.25, 0.25, 0.25], ["Ge", "2a", 0, 0, 0], ["Ge", "24k", 0, 0.146, 0.2994]]}}, "notes_on_the_results": {"notes": ["The relaxed crystal is itself among the listed phases, one from the Materials Project, and the Materials Project or the COD lists a sample in its space group.", "No lower state came from starting with parallel or opposed spins."]}, "run_times": {"relaxation_and_ground_state": ["The learned potential PET-OMat, first guess at the structure, which DFT may not use (40 atoms): 7 s on 4 vCPUs (AMD EPYC).", "Our DFT code, r²SCAN single point, 10 runs: from 11 s (40 atoms, 4×4×4 k-mesh, light settings) to 1.8 min (80 atoms, 32 k-points, spin-polarised, light settings) on 16 vCPUs (Intel Xeon), summing to 6.0 min.", "Our DFT code, r²SCAN single point (40 atoms, 54 k-points, light settings): 40 s on 4 vCPUs (Intel Xeon).", "Our DFT code, r²SCAN relaxation, 2 runs (40 atoms): 23 s (54 k-points, 6 steps) and 25 s (128 k-points, 2 steps) on 16 vCPUs (Intel Xeon).", "Our DFT code, r²SCAN single point with band energies (40 atoms, 54 k-points, bands at 28 k-points): 46 s on 16 vCPUs (Intel Xeon)."]}}